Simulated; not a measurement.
{"formula": "Ta6V3Fe3C2", "space_group": "Imm2", "property": "relaxed structure and formation energy", "method": {"name": "r²SCAN", "program": "dft", "known_error": "On magnetic metals in our tests, it missed measured formation enthalpies by 0.08 eV per atom and volumes by 2% on average. Its competing phases and elements may have used any of our builds. Put on one zero, their energies agreed within 0.13 meV per atom in nine of ten, but about one magnetic run in fifty ended in another state."}, "notes": ["A learned potential took the relaxation's first steps, and DFT finished it. No distortion of lower symmetry was looked for, except any that an order of spins or orbitals brings, so the crystal may be unstable against one.", "The values with spin–orbit coupling rest on a further run, with no atom moved and the spins started along c. All the others leave it out.", "The hull is built from a list of measured and predicted phases of these elements, in the same method. Most of those were relaxed by a learned potential and then loosely by DFT, which in a few left the potential's cell as it was.", "In our tests the cohesive energies of 22 transition metals missed by 0.4 eV per atom on average, and a compound carries its elements' errors in proportion.", "The states at the Fermi level are averaged over about 0.1 eV.", "A label such as Ta1 counts that element's sites, in the structure's order.", "r²SCAN puts the magnetic metals Cr, Fe and Co too low in energy beside many of their compounds, so one that has been made can seem unstable, most of all where that element is among its competing phases. In our tests, the formation energies of CoSb, Co₂P, Zr₂Co, HfCo₂, FeGe, FeSi and Cr₃Si lay about 0.1 to 0.2 eV per atom above measured ones, but those of Pt's alloys with Cr or Fe (CrPt₃, FePt, FePt₃ and Fe₃Pt) lay about as far below.", "r²SCAN can give a metal moments that are too large, or that the real one lacks, and can choose the wrong order."], "caution": "Some of these results are doubtful; see the notes after them.", "values": {"formation_energy_eV_per_atom": -0.317, "energy_above_hull_meV_per_atom": 62, "cohesive_energy_eV_per_atom": 6.82, "band_gap_eV": 0.0, "states_at_fermi_level_per_eV_per_atom": 0.57, "unenhanced_sommerfeld_coefficient_mJ_per_K2_per_mol_of_atoms": 1.34, "density_g_per_cm3": 12.35, "volume_Å3_per_atom": 13.73, "magnetic_order": "antiferromagnetic", "kind_of_order_is_decided_in_this_method": false, "net_moment_μB_per_formula_unit": 0.0, "formation_energy_with_spin_orbit_eV_per_atom": -0.323, "band_gap_with_spin_orbit_eV": 0.0, "states_at_fermi_level_with_spin_orbit_per_eV_per_atom": 0.57, "dimensions_of_bonding": 3, "is_polar": true, "nearest_neighbours_Å": {"Ta–C": 2.16, "V–Fe": 2.42, "Fe–Fe": 2.47}, "neighbours": {"Ta1 and Ta4": "2 C at 2.16 to 2.17 Å (137 to 140° apart), 4 Fe at 2.76 to 2.96 Å, 2 V at 2.82 to 2.94 Å and 8 Ta at 3.04 to 3.13 Å", "Ta2 and Ta3": "2 C at 2.18 Å (140 to 142° apart), 4 V at 2.79 to 3.01 Å, 2 Fe at 2.95 to 3.00 Å and 8 Ta at 3.05 to 3.10 Å", "Ta5 and Ta6": "2 C at 2.17 Å (139 to 141° apart), 3 Fe at 2.75 to 2.97 Å, 3 V at 2.78 to 2.99 Å and 8 Ta at 3.04 to 3.13 Å", "V1 and V2": "3 Fe at 2.49 to 2.50 Å, 3 V at 2.56 to 2.59 Å and 6 Ta at 2.78 to 3.00 Å [icosahedron]", "V3": "5 Fe (1 at 2.42, 2 at 2.44 and 2 at 2.59 Å), 1 V at 2.57 Å and 6 Ta at 2.81 to 3.01 Å [icosahedron]", "Fe1": "5 V (2 at 2.44, 2 at 2.49 and 1 at 2.50 Å), 1 Fe at 2.48 Å and 6 Ta (3 at 2.95, 1 at 2.96 and 2 at 2.97 Å) [icosahedron]", "Fe2": "4 Fe (2 at 2.47, 1 at 2.48 and 1 at 2.65 Å), 2 V at 2.59 Å and 6 Ta at 2.75 to 2.97 Å [icosahedron]", "Fe3": "4 V (1 at 2.42, 2 at 2.49 and 1 at 2.50 Å), 2 Fe at 2.47 Å and 6 Ta at 2.92 to 3.00 Å [icosahedron]", "C1 and C2": "6 Ta at 2.16 to 2.18 Å [CTa₆ octahedron]"}, "lowest_mixture_of_other_formulas": [{"formula": "Ta2C", "space_group": "P-3m1", "share_of_atoms": 0.429, "formation_energy_eV_per_atom": -0.698, "structure_is_from": "the Materials Project"}, {"formula": "Ta2V3Fe", "space_group": "R-3m", "share_of_atoms": 0.286, "formation_energy_eV_per_atom": -0.148, "structure_is_by_analogy": true}, {"formula": "VFe2", "space_group": "I4/mmm", "share_of_atoms": 0.143, "formation_energy_eV_per_atom": -0.127, "structure_is_by_analogy": true}, {"formula": "Ta2VFe3", "space_group": "P6_3/mmc", "share_of_atoms": 0.143, "formation_energy_eV_per_atom": -0.139, "structure_is_by_analogy": true}], "energy_above_that_mixture_meV_per_atom": 62}, "structure": {"cell": {"a": 8.143, "b": 8.179, "c": 11.547}, "sites": [["Ta", "2a", 0, 0, 0], ["Ta", "2a", 0, 0, 0.3758], ["Ta", "2b", 0, 0.5, 0.1295], ["Ta", "2b", 0, 0.5, 0.7463], ["Ta", "8e", 0.1881, 0.1883, 0.1904], ["Ta", "8e", 0.1893, 0.3095, 0.9397], ["V", "4c", 0.1581, 0, 0.6108], ["V", "4d", 0, 0.1567, 0.7705], ["V", "4d", 0, 0.3428, 0.3655], ["Fe", "4c", 0.2544, 0, 0.8167], ["Fe", "4c", 0.3375, 0, 0.0235], ["Fe", "4d", 0, 0.252, 0.5649], ["C", "4c", 0.253, 0, 0.3152], ["C", "4d", 0, 0.2494, 0.065]], "relaxed_in": "r²SCAN", "before_relaxation": {"source": "a calculated one from the Materials Project", "space_group": "Imm2", "cell": {"a": 8.119, "b": 8.168, "c": 11.555}, "sites": [["Ta", "2a", 0, 0, 0], ["Ta", "2a", 0, 0, 0.3805], ["Ta", "2b", 0, 0.5, 0.1342], ["Ta", "2b", 0, 0.5, 0.747], ["Ta", "8e", 0.19, 0.1888, 0.1915], ["Ta", "8e", 0.1907, 0.3076, 0.9413], ["V", "4c", 0.159, 0, 0.613], ["V", "4d", 0, 0.1575, 0.7721], ["V", "4d", 0, 0.3428, 0.368], ["Fe", "4c", 0.2534, 0, 0.8183], ["Fe", "4c", 0.3403, 0, 0.0258], ["Fe", "4d", 0, 0.2504, 0.5696], ["C", "4c", 0.2526, 0, 0.3171], ["C", "4d", 0, 0.2491, 0.0672]]}}, "notes_on_the_results": {"notes": ["The formation energy is relative to bcc Ta, bcc V, ferromagnetic bcc Fe and graphite.", "No other structure of this formula was found to lie lower.", "The magnetic order is undecided, since the lowest states are too close to rank with confidence."]}, "run_times": {"relaxation_and_ground_state": ["The learned potential PET-OMat, first guess at the structure, which DFT may not use (28 atoms): 11 s on 4 vCPUs (Intel Xeon).", "r²SCAN single point (28 atoms, 3×3×3 k-mesh, spin-polarised): 5.0 min on 4 vCPUs (Intel Xeon).", "r²SCAN single point, 3 runs (28 atoms, spin-polarised, light settings): from 3.3 min (108 k-points) to 10 min (72 k-points) on 16 vCPUs (Intel Xeon), summing to 21 min.", "r²SCAN relaxation, 3 runs (spin-polarised): from 4.7 min (56 atoms, 72 k-points, 5 steps) to 14 min (56 atoms, 72 k-points, 8 steps) on 16 vCPUs (Intel Xeon), summing to 25 min.", "r²SCAN single point, 70 runs: from 18 s (28 atoms, 108 k-points, light settings) to 10 min (56 atoms, 54 k-points, spin-polarised, light settings) on 16 vCPUs, summing to 4.2 h.", "r²SCAN single point with band energies (56 atoms, 108 k-points, bands at 90 k-points, spin-polarised): 5.1 min on 16 vCPUs (AMD EPYC).", "r²SCAN single point with density of states (56 atoms, 24 k-points, 192-point k-mesh for the density of states, spin-polarised): 3.4 min on 16 vCPUs (Intel Xeon).", "r²SCAN+SOC single point with density of states (56 atoms, 24 k-points, 192-point k-mesh for the density of states): 12 min on 16 vCPUs (Intel Xeon).", "Together these used 85 vCPU-hours."]}}